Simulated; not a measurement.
{"material": "amorphous Fe₇₁Hf₁₄Co₉Si₆", "nominal_atomic_percent": {"Co": 9.0, "Fe": 71.0, "Hf": 14.0, "Si": 6.0}, "how_its_cells_were_made": "The learned potential PET-OMat-S 1.0 cooled 4 melts of about 100 atoms (starting temperature 1900 to 2100 K) at 21 to 23 K/ps, with its pressure corrected to DFT's, to 45% of their starting temperature, and then to 300 K in a few ps. VASP, in r²SCAN at one k-point, with collinear spin from a ferromagnetic start, then relaxed each glass's atoms and volume at 0 K. So fast a quench leaves more disorder than a real glass has, and the composition may really crystallise or unmix.", "cell": "Number 1 of 4. One cell's values scatter about the glass's.", "atoms_in_the_cell": {"Co": 8, "Fe": 69, "Hf": 14, "Si": 6}, "structure": {"method": "A learned potential's quench, relaxed in r²SCAN by VASP.", "cubic_cell_side_angstrom": 10.845, "positions_angstrom": {"Co": [[7.03, 0.71, 9.99], [0.56, 6.82, 8.43], [9.62, 5.64, 7.64], [6.19, 8.01, 0.65], [6.31, 5.58, 0.29], [9.91, 8.25, 1.54], [8.17, 2.63, 5.63], [6.56, 2.43, 4.14]], "Fe": [[7.78, 9.49, 2.43], [1.55, 9.69, 2.39], [8.21, 4.44, 9.41], [0.64, 1.61, 1.94], [2.66, 1.94, 7.56], [10.14, 5.79, 1.85], [3.86, 6.46, 0.73], [6.47, 4.04, 2.31], [2.86, 2.8, 2.99], [6.1, 0.22, 3.56], [8.35, 4.44, 0.86], [0.97, 2.59, 10.19], [6.4, 8.55, 7.22], [1.18, 4.08, 8.02], [5.4, 8.78, 2.77], [5.04, 1.98, 2.21], [2.96, 4.15, 5.75], [6.11, 10.46, 1.09], [10.04, 1.99, 3.84], [4.64, 4.12, 4.02], [8.91, 7.9, 8.13], [3.73, 10.77, 2.91], [1.96, 10.62, 6.45], [0.94, 5.57, 6.05], [0.69, 0.92, 8.46], [0.03, 9.4, 7.54], [9.25, 2.23, 10.32], [7.79, 6.95, 5.93], [8.63, 9.9, 0.35], [9.86, 2.96, 8.17], [2.76, 1.34, 1.04], [2.91, 0.55, 9.44], [4.88, 9.8, 5.21], [1.76, 4.17, 1.01], [3.42, 2.94, 10.03], [1.5, 0.8, 4.01], [8.48, 6.86, 10.69], [8.78, 9.47, 6.25], [3.96, 8.28, 6.75], [6.51, 2.94, 10.77], [0.19, 9.67, 4.93], [2.72, 9.2, 4.54], [5.18, 9.98, 9.28], [2.77, 6.23, 7.57], [6.94, 4.86, 4.68], [5.37, 7.43, 4.72], [7.07, 9.03, 4.69], [5.13, 6.13, 2.69], [8.48, 0.16, 4.3], [5.75, 4.41, 9.05], [5.68, 3.16, 6.47], [7.19, 6.4, 8.54], [1.63, 8.0, 6.31], [5.15, 1.85, 8.44], [10.22, 7.49, 6.1], [9.47, 5.79, 4.63], [3.23, 7.82, 2.68], [3.13, 6.46, 4.93], [10.03, 3.87, 5.93], [1.28, 2.56, 5.75], [8.76, 3.95, 3.29], [10.62, 4.95, 10.09], [4.31, 4.13, 1.12], [10.11, 10.48, 2.6], [2.5, 5.26, 9.81], [10.28, 8.36, 9.91], [9.28, 8.36, 3.95], [7.69, 4.5, 6.99], [7.49, 2.38, 8.29]], "Hf": [[4.0, 1.53, 5.1], [4.79, 7.25, 9.27], [2.25, 8.89, 8.79], [5.28, 5.78, 6.6], [0.53, 10.57, 0.05], [10.16, 0.99, 6.25], [0.69, 4.14, 3.68], [0.83, 7.26, 3.69], [1.33, 7.2, 0.55], [7.67, 6.67, 2.68], [8.03, 1.58, 1.88], [3.63, 9.42, 0.56], [6.75, 0.5, 6.45], [8.97, 10.74, 8.72]], "Si": [[3.71, 3.99, 7.96], [2.88, 5.4, 2.72], [4.16, 10.71, 7.37], [4.82, 1.12, 10.71], [10.32, 3.43, 1.31], [7.17, 8.81, 9.58]]}}, "density": {"method": "The volume that VASP's r²SCAN gave after the learned potential's quench.", "known_error": "Against 31 measured amorphous metals it was 3% high on average, and its root-mean-square error in a change was 9%.", "g_per_cm3": 9.1}}